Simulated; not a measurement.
{"formula": "YB3O6", "space_group": "Ibam", "property": "point defect", "of": {"defect": "Si on B's site", "site": ["B", "8j", 0.1199, 0.3142, 0]}, "method": {"name": "r²SCAN supercell at one k-point, searched from several starting structures in PBEsol, corrected for its size, and set against HSE06's band edges", "program": "VASP 6.6.1, with our DFT code for the band edges and the permittivity, and pydefect 0.10.1 for the correction"}, "notes": ["The remaining notes are on the crystal's structure and ground state.", "The gap in r²SCAN is typically 20 to 30% too narrow, by our tests."], "caution": "Some of these results are doubtful; see the notes after them.", "values": {"host_band_gap_eV": 6.93, "stable_charges": [1, -1], "transition_levels": [{"charges": "+1/-1", "above_valence_band_eV": 4.47, "below_conduction_band_eV": 2.46}], "formation_energy_with_fermi_level_at_valence_band_top_eV": {"+1": -2.6, "0": 2.68, "-1": 6.33}, "formation_energy_with_fermi_level_in_mid_gap_eV": 0.86, "growth_for_these_energies": {"favours_the_defect": "most", "chemical_potentials_from_elements_at_0_K_eV": {"Si": -0.79, "B": -0.19}, "in_equilibrium_with": ["solid YBO₃ from the Materials Project", "solid YB₅O₉ from the Materials Project", "solid B₆O from the Materials Project", "solid SiO₂ from the Materials Project"]}}, "structure": {"cell": {"a": 6.062, "b": 8.327, "c": 7.759}, "sites": [["Y", "4a", 0, 0, 0.25], ["B", "4b", 0.5, 0, 0.25], ["B", "8j", 0.1199, 0.3142, 0], ["O", "8j", 0.0664, 0.1588, 0], ["O", "16k", 0.1529, 0.3997, 0.1519]], "relaxed_in": "r²SCAN", "starting_structure": "a calculated one from the Materials Project"}, "ground_state": {"method": "r²SCAN", "program": "our DFT code", "energy_above_hull_meV_per_atom": 0, "magnetic_order": "none"}, "notes_on_the_results": {"notes": ["Charges from +1 to −1 were calculated, in a supercell of 80 atoms whose images lie 9.8 Å apart. There, at one mean-value k-point, away from Γ, VASP relaxed ten defect structures with PBEsol, and then, with r²SCAN, the best at each charge that the defect held. A relaxation stops, often at its first step in the second functional, once it is predicted to gain under 4 meV more in the first or 8 meV in the second, and that gain is counted. One that runs out of steps may have up to 50 meV left. The size correction (after Kumagai and Oba) uses a static permittivity of 7.4 to 8.9 by axis. Of two sites it is on the one that is lowest at a charge of +1, by 0.38 eV in PBEsol. Its other charges were started only there, and on another site its levels may differ.", "Aligned by the mean electrostatic potential, HSE06's valence-band top lies 0.90 eV below r²SCAN's, and its conduction-band bottom 0.40 eV above r²SCAN's, whose gap is 5.63 eV with the supercell's settings. Unless it is said below, a deep level stays put while those edges move, so its depth changes by that edge's shift.", "The level (+1/−1) takes more than one electron at once (negative U), and there the charge 0 lies 0.81 eV higher.", "At a charge of +1, it has 4 O at 1.57 to 1.68 Å, where B had 3 O at 1.33 to 1.39 Å, and lies 0.5 Å off the site. At a charge of −1, it has 3 O at 1.61 to 1.66 Å, where B had 3 O at 1.33 to 1.39 Å, and lies 0.7 Å off the site.", "O₂ is taken as no richer than at 1000 K and 1 bar, and all else is at 0 K. With the Fermi level less than 2.60 eV above the valence-band top, or less than 0.60 eV below the conduction-band bottom, its energy is below zero, so it would form until it had pushed the Fermi level back. The supercell's shape and volume were held, and the strain around this Si reaches its images, so the formation energies may be too high or too low.", "Only the nearest neighbours are listed, so longer bonds may be left out. HSE06 often makes so wide a gap too narrow, by a few tenths of an eV or, in the widest, by over 2 eV, so levels may lie further from one edge or both than is given, and one just inside the true gap may be missed. The edges' error also passes into the formation energies of charged states, and of those with a shallow or localised carrier.", "Another form of this crystal is 1 meV per atom lower, so this one may be unstable to a distortion that this supercell can't hold.", "The remaining notes are on the crystal's structure and ground state.", "The crystal's relaxation began in space group C2/c with 20 atoms in the primitive cell, and ended within 0.03 Å of the higher symmetry of space group Ibam."], "on_the_method": {"known_error": "Twenty donors' levels were 0.15 eV from measured ones on average, but the seven deeper than 0.1 eV were 0.4 off and the worst 1.4; formation energies were 0.5 eV off for Schottky and Frenkel pairs, nearly all in halides, and a like calculation of neutral oxygen vacancies was 0.8 eV off."}}, "run_times": {"this_property": ["Our DFT code, r²SCAN single point (20 atoms, 45 k-points): 13 s on 4 vCPUs (Intel Xeon).", "Our DFT code, r²SCAN single point (20 atoms, 6×6×6 k-mesh): 7 s on 16 vCPUs (AMD EPYC).", "Our DFT code, HSE06 single point with band energies (20 atoms, 3×3×3 k-mesh, bands at 1 k-point): 21 s on 16 vCPUs (AMD EPYC).", "Our DFT code, r²SCAN single point with band energies (20 atoms, 100 k-points, bands at 4 k-points): 10 s on 4 vCPUs (Intel Xeon).", "Our DFT code, r²SCAN DFPT Γ-point phonons, permittivity and Born charges with their ground state (20 atoms, 45 k-points, further k-points of its own for the field's response): 19 s on 16 vCPUs (AMD EPYC).", "pydefect, finite-size charge corrections, 9 runs: 2 to 3 s each on 4 vCPUs (AMD EPYC), summing to 21 s.", "Its runs, timed or not, include those on the perfect crystal, and any on an element, but not those behind its hull of competing phases."]}}